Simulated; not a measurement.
{"formula": "Y2Co5Cu5", "space_group": "Pmmm", "property": "magnetic ground state among collinear orders", "method": {"name": "r²SCAN", "program": "dft", "known_error": "On metals of V to Ni other than oxides and halides in our tests, it told rightly whether a magnet has a net moment or is an antiferromagnet in 82 of 96, made strong magnets' net moments 14% too large on average, and gave moments to 13 of 22 that have no magnetic order. Its competing phases and elements may have used any of our builds. Put on one zero, their energies agreed within 0.13 meV per atom in nine of ten, but about one magnetic run in fifty ended in another state."}, "notes": ["The moments are spins alone, and a site's is that within a sphere whose radius is about 0.4 of its atom's shortest bond.", "A label such as Y2 counts that element's sites, in the structure's order.", "r²SCAN puts the magnetic metals Cr, Fe and Co too low in energy beside many of their compounds, so one that has been made can seem unstable, most of all where that element is among its competing phases.", "Plain r²SCAN's moments in the antiferromagnetic metals that we tested were about right where the measured ones are large, but 1 to 2 μB too high where those are about 2 μB or less. Plain r²SCAN also gives moments, small or large, to many metals that have no magnetic order."], "caution": "Some of these results are doubtful; see the notes after them.", "values": {"magnetic_order": "antiferromagnetic", "kind_of_order_is_decided_in_this_method": true, "net_moment_μB_per_formula_unit": 0.0, "site_moments_μB": {"Y2": [0.14, -0.14], "Co1": [1.77, -1.77], "Co2": [1.67, -1.67]}, "list_of_orders": [{"order": "the ground state's order (spins opposed in none of the Co1–Co2 pairs at 2.41 Å, none of the Co2–Co2 pairs at 2.43 Å, none of the Co1–Co1 pairs at 4.10 Å and all of the Co2–Co2 pairs at 4.36 Å)", "energy_meV_per_magnetic_atom": -15.5}, {"order": "spins opposed in none of the Co1–Co2 pairs at 2.41 Å, none of the Co2–Co2 pairs at 2.43 Å, all of the Co1–Co1 pairs at 4.10 Å and all of the Co2–Co2 pairs at 4.36 Å", "energy_meV_per_magnetic_atom": -11.9}, {"order": "spins opposed in none of the Co1–Co2 pairs at 2.41 Å, none of the Co2–Co2 pairs at 2.43 Å, all of the Co1–Co1 pairs at 4.10 Å and none of the Co2–Co2 pairs at 4.36 Å", "energy_meV_per_magnetic_atom": -0.4}, {"order": "parallel spins", "energy_meV_per_magnetic_atom": 0}, {"order": "spins opposed in all of the Co1–Co2 pairs at 2.41 Å, none of the Co2–Co2 pairs at 2.43 Å, none of the Co1–Co1 pairs at 4.10 Å and none of the Co2–Co2 pairs at 4.36 Å", "energy_meV_per_magnetic_atom": 140}]}, "structure": {"cell": {"a": 4.115, "b": 4.82, "c": 8.534}, "sites": [["Y", "1a", 0, 0, 0], ["Y", "1g", 0, 0.5, 0.5], ["Co", "1d", 0.5, 0, 0.5], ["Co", "4v", 0.5, 0.2494, 0.2553], ["Cu", "1f", 0.5, 0.5, 0], ["Cu", "2q", 0, 0, 0.3318], ["Cu", "2r", 0, 0.5, 0.1699]], "relaxed_in": "r²SCAN", "starting_structure": "a calculated one from the Alexandria database"}, "ground_state": {"method": "r²SCAN", "program": "dft", "energy_above_hull_meV_per_atom": 54}, "notes_on_the_results": {"notes": ["By their coarse meshes of k-points, the list's energies can be several meV off.", "Spins are parallel out to 4.18 Å, and opposed in all of the Co2–Co2 pairs at 4.36 Å and in none of the Co1–Co2 pairs at 4.77 Å. The spins form (001) layers 2.1 to 4.4 Å apart, three up and three down.", "This is the lowest state found from 24 collinear starts. The list's distances and energies, per Co, are from rougher runs with fewer k-points, on the structure relaxed from parallel spins. With the two compared states relaxed and with the full k-points, this state lies 16.7 meV per Co below parallel spins. The list leaves out further states, from +48 up."]}}